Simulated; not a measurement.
{"formula": "MgZnO2", "space_group": "Pmc2_1", "property": "band gap under pressure", "method": {"name": "r²SCAN, from cells of slightly less and more volume with the shape and atoms relaxed, at 0 K", "program": "dft", "known_error": "In our tests of r²SCAN on nine mostly stiff crystals without moments, the gap's dE/d ln V was on average 1.0 eV from the measured one and its dE/dP 7 meV per GPa, though a soft crystal's error per GPa can be many times that."}, "notes": ["The remaining notes are on the crystal's structure and ground state.", "The gap in r²SCAN is typically 20 to 30% too narrow, by our tests."], "values": {"gap_slope_with_pressure_meV_per_GPa": 24.1, "gap_slope_with_log_volume_eV": -3.29, "least_direct_gap_slope_with_log_volume_eV": -3.29, "hydrostatic_bulk_modulus_GPa": 136}, "structure": {"cell": {"a": 3.265, "b": 5.614, "c": 5.153}, "sites": [["Mg", "2a", 0, 0.1706, 0], ["Zn", "2b", 0.5, 0.3329, 0.5002], ["O", "2a", 0, 0.1638, 0.6163], ["O", "2b", 0.5, 0.3324, 0.1146]], "relaxed_in": "r²SCAN", "starting_structure": "an ordered model of a disordered alloy, made by putting other elements into a structure from the Materials Project or the Crystallography Open Database and relaxing it with the learned potential PET-OMat"}, "ground_state": {"method": "r²SCAN", "program": "dft", "energy_above_hull_meV_per_atom": 51, "band_gap_eV": 2.66, "magnetic_order": "none"}, "notes_on_the_results": {"notes": ["With 2% less and more volume (steps of 0.02 in ln V), and the shape and atoms relaxed, the pressure changes by +2.84 and −2.62 GPa, which is a bulk modulus of 136 GPa. Each 1% of volume changes a by 0.29%, b by 0.32% and c by 0.39%.", "The r²SCAN gap changes by +66 meV when squeezed and by −66 meV when stretched, so dE/d ln V is −3.29 eV and dE/dP is 24.1 meV per GPa.", "The gap stays direct, so the least direct gap has nearly the same slope."]}, "run_times": {"this_property": ["r²SCAN relaxation in a fixed cell, 6 runs (8 atoms, 400 k-points): from 7 s (1 step) to 12 s (4 steps) on 16 vCPUs, summing to 57 s.", "r²SCAN single point with band energies, 3 runs (8 atoms, 90 k-points): from 8 s (bands at 48 k-points) to 9 s (bands at 68 k-points) on 4 vCPUs (AMD EPYC), summing to 26 s.", "Together these used 17 vCPU-minutes."]}}